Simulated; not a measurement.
{"series": "CHCHCHCC*, on the clean faces of conductors", "what_changes": "the face", "about": "These values are gathered from the members' own records, and the series may have further members that aren't given here. A pair of members is compared in the methods that have both. The methods disagree on it if two put it in opposite orders, each by more than any stated margin, and it's otherwise too close to tell if one is within that margin. Signs are counted likewise. A percentage is null where the mean size is within the margin. Agreement between methods doesn't show that they're right.", "quantities": [{"quantity": "the energy of 5 CH4(g) → CHCHCHCC* + 8.5 H2(g), in eV", "methods_and_checks": ["Plane-wave PAW DFT. rev-vdW-DF2 made the structures and vibrations, from starts that learned potentials proposed, and r²SCAN+rVV10, optB88-vdW and RPBE are single points on those structures. optB88-vdW is close kin to rev-vdW-DF2, so their agreement shows little, and RPBE has no dispersion, so it binds large fragments too weakly. A star marks what is adsorbed. Each fragment is alone in its cell on a clean face, where a film that grows is crowded and rough. Energies are electronic, with no zero-point energy unless they say so. Against 9 binding energies of H, O and small molecules on Ru, Rh and Ir, derived from measurements, the mean absolute error was 0.33 eV (29% of the mean size) in rev-vdW-DF2, 0.49 (43%) in r²SCAN+rVV10, 0.33 (29%) in optB88-vdW and 0.29 (25%) in RPBE. In rev-vdW-DF2, all of them were too strong. RPBE's error is mostly that of NH₃ and two alkanes, which it binds too weakly or not at all. In rev-vdW-DF2, 7 differences between them of over 0.2 eV (0.61 on average) were 25% off, and 100% had the right sign. So rev-vdW-DF2 missed our pass mark (0.2 eV and 25%, with differences under 50% off and 85% right in sign). Trends between faces are barely tested. No measured case had a halogen, a precursor or a large ligand, or was on Mo or a compound."], "members": [{"member": "Al₃Ta(110)", "rev-vdW-DF2": 6.42, "r²SCAN+rVV10": 7.25, "optB88-vdW": 6.27, "RPBE": 7.84}, {"member": "CoSi₂(111)", "rev-vdW-DF2": 6.74, "r²SCAN+rVV10": 7.34, "optB88-vdW": 6.73, "RPBE": 8.18}, {"member": "Cu(111)", "rev-vdW-DF2": 7.89, "r²SCAN+rVV10": 8.32, "optB88-vdW": 7.84, "RPBE": 9.34}, {"member": "Ir(100)", "rev-vdW-DF2": 4.05, "r²SCAN+rVV10": 4.42, "optB88-vdW": 4.22, "RPBE": 5.85}, {"member": "Mo(111)", "rev-vdW-DF2": 3.68, "r²SCAN+rVV10": 4.22, "optB88-vdW": 3.86, "RPBE": 5.48}, {"member": "NbSi₂(10-12)", "rev-vdW-DF2": 5.01, "r²SCAN+rVV10": 5.74, "optB88-vdW": 5.04, "RPBE": 6.82}, {"member": "NiSi(111)", "rev-vdW-DF2": 6.03, "r²SCAN+rVV10": 6.62, "optB88-vdW": 6.0, "RPBE": 7.57}, {"member": "Ni₂Al₃(10-11)", "rev-vdW-DF2": 5.41, "r²SCAN+rVV10": 6.02, "optB88-vdW": 5.24, "RPBE": 6.81}, {"member": "PtSi(011)", "note": "It moves an atom of the slab by 0.87 Å, so it doesn't simply lie on the face as that was cut.", "rev-vdW-DF2": 6.84, "r²SCAN+rVV10": 7.45, "optB88-vdW": 6.78, "RPBE": 8.08}, {"member": "Ru(10-11)", "rev-vdW-DF2": 4.07, "r²SCAN+rVV10": 4.54, "optB88-vdW": 4.24, "RPBE": 5.92}, {"member": "RuAl(100)", "rev-vdW-DF2": 6.85, "r²SCAN+rVV10": 7.9, "optB88-vdW": 6.68, "RPBE": 8.19}, {"member": "hexagonal MoSi₂(10-11)", "rev-vdW-DF2": 5.55, "r²SCAN+rVV10": 6.19, "optB88-vdW": 5.49, "RPBE": 7.25}, {"member": "β-Mo₂N(001)", "rev-vdW-DF2": 4.52, "r²SCAN+rVV10": 5.11, "optB88-vdW": 4.55, "RPBE": 6.36}, {"member": "δ-Ni₂Si(100)", "rev-vdW-DF2": 6.67, "r²SCAN+rVV10": 7.15, "optB88-vdW": 6.76, "RPBE": 8.32}, {"member": "η₂-CuAl(001)", "note": "It moves an atom of the slab by 1.3 Å, so it doesn't simply lie on the face as that was cut.", "rev-vdW-DF2": 6.92, "r²SCAN+rVV10": 7.87, "optB88-vdW": 6.66, "RPBE": 8.49}, {"member": "θ-CuAl₂(001)", "rev-vdW-DF2": 6.25, "r²SCAN+rVV10": 6.9, "optB88-vdW": 6.08, "RPBE": 7.73}], "agreement": {"margin": 0.05, "all methods but RPBE": {"on_each_member's_sign": {"agree": 16, "disagree": 0}, "on_each_pair's_order": {"agree": 108, "disagree": 6, "too_close_to_tell": 6}}, "all methods": {"on_each_member's_sign": {"agree": 16, "disagree": 0}, "on_each_pair's_order": {"agree": 107, "disagree": 9, "too_close_to_tell": 4}}, "r²SCAN+rVV10 against rev-vdW-DF2": {"on_each_member's_sign": {"agree": 16, "disagree": 0}, "on_each_pair's_order": {"agree": 116, "disagree": 1, "too_close_to_tell": 3}, "mean_difference": 0.634, "mean_absolute_difference_as_percent_of_the_mean_size": 10.9, "mean_absolute_difference_in_changes_between_members_as_percent_of_their_mean_size": 14.0}, "optB88-vdW against rev-vdW-DF2": {"on_each_member's_sign": {"agree": 16, "disagree": 0}, "on_each_pair's_order": {"agree": 109, "disagree": 4, "too_close_to_tell": 7}, "mean_difference": -0.0287, "mean_absolute_difference_as_percent_of_the_mean_size": 1.9, "mean_absolute_difference_in_changes_between_members_as_percent_of_their_mean_size": 11.0}, "RPBE against rev-vdW-DF2": {"on_each_member's_sign": {"agree": 16, "disagree": 0}, "on_each_pair's_order": {"agree": 112, "disagree": 4, "too_close_to_tell": 4}, "mean_difference": 1.58, "mean_absolute_difference_as_percent_of_the_mean_size": 27.3, "mean_absolute_difference_in_changes_between_members_as_percent_of_their_mean_size": 16.1}}}]}